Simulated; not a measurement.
{"step": "Cu(P(CH3)3)(acac)* → Cu(CH3C(O)CHC(CH2)O)(P(CH3)3)* + H*", "abbreviations": {"acac": "acetylacetonate, C5H7O2"}, "face": "θ-CuAl₂(101)", "about": "Part of a network of reactions for the thermal atomic layer deposition of CuAl2 on itself. The slab was cut from the crystal at rev-vdW-DF2's lattice (a = 6.044, c = 4.870 Å), and is 6.3 Å thick, with its lowest 42% of atoms held and Al and Cu outermost. In rev-vdW-DF2 its surface energy is 20% above that of the lowest face that was tried, (001), at chemical potentials midway between those of the film's equilibria with its two neighbouring solids. In rev-vdW-DF2's tests of this slab with Cl, CO and an adatom, a finer k-mesh than the energies' moved an energy of adsorption by up to 0.03 eV (2.5%), a wider cell (where the site was the same) by 0.01 eV (1.1%), and more held layers by 0.11 eV (10.4%), where the percentages are of those energies' mean size. By rev-vdW-DF2's static energies this ending would take up more Al even at the film's Al-poor limit, so a lone fragment here binds to a face that would probably be partly covered. The film is taken to be this form of the crystal, though it may grow in another, or be amorphous.", "method": "Plane-wave PAW DFT in our DFT code. rev-vdW-DF2 made the structures and vibrations, from starts that learned potentials proposed, and r²SCAN+rVV10, optB88-vdW and RPBE are single points on those structures. optB88-vdW is close kin to rev-vdW-DF2, so their agreement shows little, and RPBE has no dispersion, so it binds large fragments too weakly. A star marks what is adsorbed. Each fragment is alone in its cell on a clean face, where a film that grows is crowded and rough. Energies are electronic, with no zero-point energy unless they say so. The slab is Al64Cu32, with its lowest 40 atoms held, in a cell of 1.88 nm² by 25 Å, with a dipole correction. Its k-mesh is 2×2 shifted for structures and 2×2 shifted for energies, which are extrapolated from a Gaussian smearing of 0.2 eV. Each energy had a search for lower electronic states. rev-vdW-DF2's also tested for a magnet, and the other methods have spin only where it found one. Wavenumbers are with the slab held still, so by the reduced mass the stretch of a bond to one of its atoms is too low, by up to about half where that atom is much the lighter. Reactants and products are each at their lowest found, and apart, from runs that aren't among those timed here. For a metal complex that any cycle doses, a whole silane, H2, O2, O3 and N2O, that is only among the forms in which it lands from the gas. Free molecules and solids were relaxed in rev-vdW-DF2 too, in cells and meshes of their own, and each method has one cutoff for them and the slab. Atoms count as bonded within 1.22 times the sum of their covalent radii plus 0.1 Å, and hollows of different stacking aren't told apart.", "search": "The learned potential PET-MAD began 18 scans and 40 guesses with the bonds half made, and refined the lowest, which it also tried at 24 other places. Another learned potential climbed from 32 copies of the lowest tops. DFT tried 2 of the lowest paths, and a lower one may exist. Moves between sites and conformers are taken to be faster than the step. One calculator jumped between all these structures, which is the likely cause of any warning on its trajectory's energy.", "known_errors": ["Against 15 barriers of small molecules on Ru, Rh, Ir and NiAl, derived from measurements (three are those of functionals that match molecular beams, one of them RPBE), the mean absolute error was 0.41 eV (46% of the mean size) in rev-vdW-DF2, 0.50 (55%) in r²SCAN+rVV10, 0.35 (39%) in optB88-vdW and 0.16 (18%) in RPBE. On average rev-vdW-DF2 put the 7 from the gas 0.56 eV (77%) too low, the 5 splittings on the surface 0.29 eV (31%) too low and the 3 recombinations 0.28 eV (22%) too high. In rev-vdW-DF2, 29 differences between them of over 0.2 eV (0.87 on average) were 58% off, and 86% had the right sign. So rev-vdW-DF2 missed our pass mark (0.2 eV and 25%, with differences under 50% off and 85% right in sign). RPBE met it. Trends between faces are barely tested. No measured case had a halogen, a precursor or a large ligand, or was on Mo or a silicide.", "In all 26 whole reactions that were checked against tabulated enthalpies (of metal halides, carbonyls and RuO₄), all four methods put the way from the gaseous precursor to the film too far uphill, by a mean 1.6 to 1.9 eV a molecule (47% to 57% of the mean size). Their spread doesn't show this error, and how it's shared among the steps is unknown.", "A random 162 steps were searched again on PET-MAD alone, about three times as hard and from another seed. In rev-vdW-DF2 its top was over 0.1 eV lower (about 14% of a typical barrier) in 24, and that much higher in 11. Only 10 of the lower ones were converged saddles that lead to the products, and those were at most 0.5 eV lower.", "As a test of the program alone, VASP made r²SCAN+rVV10 single points on the same structures for 1099 steps of smaller fragments without spin. Its barriers differed from our DFT code's by a mean 0.004 eV (0.6% of their mean size), and by at most 0.03."], "outcome": "On the lowest proposed path DFT couldn't converge this step's saddle, so the barrier is only an estimate, which may be too high or too low. The top is no stationary point: DFT relaxed it with its reacting coordinates held where PET-MAD's path was highest, and with springs on any other bond within the adsorbate that was about to part. ", "reaction_energy_eV": {"rev-vdW-DF2": -0.18, "r²SCAN+rVV10": -0.25, "optB88-vdW": -0.14, "RPBE": 0.21, "range": "0.46 eV, 236% of their mean size (0.11 eV without RPBE)", "signs": "differ, but only by RPBE's"}, "in_rev-vdW-DF2": {"apart": {"Cu(P(CH3)3)(acac)*": "Cu to 2 Al and 1 Cu; O to 1 Al (×2)", "Cu(CH3C(O)CHC(CH2)O)(P(CH3)3)*": "Cu to 3 Al and 1 Cu; C to 1 Al; O to 1 Al (×2)", "H*": "H to 1 Al and 1 Cu"}, "at_the_top": {"bonds_to_the_slab_Å": {"Cu1–Al(s)": [2.46, 2.62, 2.64], "Cu1–Cu(s)": [2.56], "O7–Al(s)": [1.84], "O15–Al(s)": [1.85]}, "own_bonds_Å": {"C2–C6": 1.49, "C6–O7": 1.33, "C6–C8": 1.38, "C8–C10": 1.43, "C10–C11": 1.4, "Cu1–O15": 2.1, "C10–O15": 1.37, "Cu1–P20": 2.3, "C16–P20": 1.83, "P20–C21": 1.83, "P20–C25": 1.83}, "bader_charge_e": -1.8, "bader_charges_e": {"Cu1": -0.25, "C2": 0.03, "C6": 0.62, "O7": -1.33, "C8": -0.05, "C10": 0.5, "C11": -0.08, "O15": -1.32, "C16": -0.53, "P20": 1.55, "C21": -0.54, "C25": -0.55}, "work_function_eV": {"clean": 4.58, "with_it": 3.62}, "d_band_centre_of_the_bonded_atoms_when_clean_eV": -3.3, "largest_move_of_a_slab_atom_Å": 0.51, "wavenumbers_cm-1": "1126i 38 44 53 55 65 77 86 108 129 139 148 154 173 189 190 194 213 218 222 230 242 256 273 318 334 411 474 509 555 599 619 642 680 710 716 751 773 777 821 826 903 922 934 935 936 958 988 1004 1013 1051 1157 1259 1264 1267 1286 1301 1352 1363 1392 1400 1405 1410 1411 1411 1420 1424 1477 1523 2920 2931 2936 2937 2971 3003 3014 3016 3018 3019 3029 3040 3040 3093 3098", "structure_Å": "Cu1 0.00 0.00 0.75; C2 -5.21 -2.11 3.41; H3 -6.19 -2.16 2.90; H4 -4.85 -3.15 3.48; H5 -5.35 -1.70 4.42; C6 -4.25 -1.31 2.60; O7 -4.06 -1.77 1.37; C8 -3.66 -0.15 3.06; H9 -4.01 0.26 4.01; C10 -2.64 0.57 2.36; C11 -2.42 1.94 2.47; H12 -3.22 2.54 1.25; H13 -2.88 2.47 3.31; H14 -1.47 2.36 2.11; O15 -2.01 -0.10 1.35; C16 0.62 0.80 4.10; H17 -0.44 1.10 4.18; H18 0.99 0.46 5.07; H19 1.20 1.67 3.77; P20 0.77 -0.53 2.85; C21 -0.17 -1.92 3.57; H22 0.18 -2.15 4.59; H23 -1.24 -1.67 3.59; H24 -0.04 -2.81 2.94; C25 2.52 -1.04 3.07; H26 2.72 -1.94 2.47; H27 3.19 -0.24 2.72; H28 2.72 -1.25 4.13; Al(s) -0.07 -0.50 -1.84; Al(s) -0.81 1.90 -0.86; Cu(s) 1.63 -1.65 -0.33; Al(s) 2.04 1.03 -0.15; Al(s) -3.14 -0.82 0.09"}}, "notes": ["Whatever has over nine atoms other than H is in a wider cell than the rest. Each energy is taken against its own cell's clean slab."], "run_times": ["a search for a fragment's poses with the learned potential PET-MAD (124 atoms): 2,509 s on 16 vCPUs (Intel Xeon).", "a search for a step's saddles with the learned potential PET-MAD (124 atoms): 2,537 s on 16 vCPUs (AMD EPYC).", "rev-vdW-DF2 search for a saddle and its ends in our DFT code, with the learned potential PET-MAD choosing the steps, 2 runs (124 atoms): 1,025 to 8,180 s each on 16 vCPUs (AMD EPYC).", "rev-vdW-DF2 relaxation of a slab in our DFT code (96 atoms): 142 s on 16 vCPUs (Intel Xeon).", "rev-vdW-DF2 single point on a slab in our DFT code, with a search for lower electronic states, 3 runs (96 to 124 atoms): 40 to 380 s each on 16 vCPUs (Intel Xeon).", "r²SCAN+rVV10 single point on a slab in our DFT code, with a search for lower electronic states, 2 runs (96 to 124 atoms): 113 to 136 s each on 16 vCPUs (AMD EPYC, Intel Xeon).", "optB88-vdW single point on a slab in our DFT code, with a search for lower electronic states, 2 runs (96 to 124 atoms): 31 to 50 s each on 16 vCPUs (AMD EPYC).", "RPBE single point on a slab in our DFT code, with a search for lower electronic states, 2 runs (96 to 124 atoms): 27 to 50 s each on 16 vCPUs (AMD EPYC).", "searches for saddles and their ends with a learned potential, and not DFT (124 atoms): 30 s on one shared H100.", "rev-vdW-DF2 force constants of an adsorbate by finite differences in our DFT code, 5 runs (124 atoms): 673 to 1,263 s each on 16 vCPUs (AMD EPYC, Intel Xeon)."]}